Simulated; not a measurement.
{"formula": "Na3UO4", "space_group": "I4/mmm", "property": "magnetic ground state among collinear orders", "method": {"name": "r²SCAN+U (U = 1 eV on uranium)", "program": "dft", "known_error": "On oxides and halides of Ce and uranium we have tested it on only two measured magnets, which are too few to give its error."}, "notes": ["The moments are spins alone, and a site's is that within a sphere whose radius is about 0.4 of its atom's shortest bond.", "A label such as O2 counts that element's sites, in the structure's order.", "The values with spin–orbit coupling rest on a further run, with no atom moved and the spins started along c. All the others leave it out. A small change in an actinide's spin doesn't show that the coupling matters little.", "The moments on uranium are the spins alone, without the orbital moment, which opposes the spin and is usually as large or larger. The real moments on uranium, and their order, may be quite different, or they may vanish.", "In our tests on UO₂, CeO₂ and CeF₃, the gap in r²SCAN+U was about 1 to 3 eV too narrow (against the measured gaps in Chen and Kaltsoyannis, J. Phys. Chem. C 126, 11426, 2022; Lukens et al., Chemical Science, 2023; and Itoh et al., Journal of Luminescence, 2009).", "With spin–orbit coupling a gap in r²SCAN+U is usually too narrow, so it needn't be nearer the real one than the gap without."], "caution": "Some of these results are doubtful; see the notes after them.", "structure": {"cell": {"a": 4.634, "c": 9.858}, "sites": [["Na", "2a", 0, 0, 0], ["Na", "4d", 0, 0.5, 0.25], ["U", "2b", 0, 0, 0.5], ["O", "4c", 0, 0.5, 0], ["O", "4e", 0, 0, 0.2985]], "relaxed_in": "r²SCAN+U (U = 1 eV on uranium)", "starting_structure": "a guess, made by putting other elements into another crystal's structure, and relaxing or resizing it with learned potentials"}, "values": {"magnetic_order": "antiferromagnetic", "kind_of_order_is_decided_in_this_method": true, "net_moment_μB_per_formula_unit": 0.0, "site_moments_μB": {"U": [0.84, -0.84], "O2": [0.04, -0.04]}, "with_spin_orbit": {"sizes_of_spin_moments_μB": {"U": 0.78}}, "without_it_on_the_same_k_points": {"sizes_of_spin_moments_μB": {"U": 0.84}}, "list_of_orders": [{"order": "the ground state's order (spins opposed in all of the U–U pairs at 4.63 Å and half at 5.92 Å)", "energy_meV_per_magnetic_atom": -3.7}, {"order": "spins opposed in half of the U–U pairs at 4.63 Å and half at 5.92 Å", "energy_meV_per_magnetic_atom": -1.7}, {"order": "parallel spins", "energy_meV_per_magnetic_atom": 0}, {"order": "spins opposed in none of the U–U pairs at 4.63 Å and all at 5.92 Å", "energy_meV_per_magnetic_atom": 0.5}]}, "ground_state": {"method": "r²SCAN+U", "program": "dft", "energy_above_hull_meV_per_atom": 0}, "notes_on_the_results": {"notes": ["By their coarse meshes of k-points, the list's energies can be several meV off.", "Spins are opposed in all of the U–U pairs at 4.63 Å and in half at 5.92 Å. The spins form alternating (110) layers, 3.3 Å apart. The pairs that O bridges at over 140° are U–O–U at 4.63 Å (180°), all opposed.", "This is the lowest state found from five collinear starts. The list's distances and energies, per U, are from rougher runs with fewer k-points, on the structure relaxed from parallel spins. With the full k-points, and relaxed only where that promised a gain, this state lies 3.7 meV per U below parallel spins. Relaxing this order promised next to no gain, so its structure is the one to which the parallel start relaxed. The list leaves out the state without moments, which lies at +857.", "The electrons with a U may settle in several states, and this is the lowest that a search found in this cell."]}}